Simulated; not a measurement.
{"formula": "C15H18N2O3", "space_group": "P-1", "property": "orbital make-up of the electronic states", "method": {"name": "r²SCAN+rVV10, with Löwdin's projections of the states", "program": "our DFT code", "known_error": "In our tests on 61 crystals, our DFT code and VASP agreed within 0.05 eV on a centre and 1 point on a share nine times in ten, but another choice of orbitals often changes a share by 10 to 60% of itself, and typically moves a centre by 0.1 eV, or by 0.3 for an early metal's d and 0.7 for a metal's p."}, "notes": ["Our DFT code projects the states on free atoms' orbitals, made orthogonal by Löwdin's method, and our own script averages over energy, so counts and shares are approximate.", "A shell's centre is the mean energy of the middle 80% of its filled states, over all its element's atoms, and its marks are the means around their 10% and 90% points. Its count includes its share of the bonds, so a formally empty shell has one too.", "Energies are from the valence-band top, and states are counted down to −12 eV. A shell may have gaps between its marks, so its centre is a mean and needn't be a level. Weight in a distant band can pull a mark far out, and the centre too.", "The shares of the highest filled and the lowest empty state are means over any states that are degenerate with them. Those within 0.3 eV can differ, since a flatter band nearby can outweigh that state.", "The rest of the states lies in shells that aren't named, such as most elements' outer s, or in no orbital, as between the atoms."], "caution": "Some of these results are doubtful; see the notes after them.", "structure": {"cell": {"a": 7.802, "b": 8.518, "c": 10.783, "alpha": 83.66, "beta": 74.15, "gamma": 66.53}, "sites": [["C", "2i", 0.0289, 0.2878, 0.4791], ["C", "2i", 0.0442, 0.8282, 0.3102], ["C", "2i", 0.0888, 0.6922, 0.396], ["C", "2i", 0.1161, 0.0194, 0.6542], ["C", "2i", 0.1872, 0.1374, 0.4407], ["C", "2i", 0.1926, 0.4002, 0.7727], ["C", "2i", 0.2319, 0.003, 0.5287], ["C", "2i", 0.2523, 0.3745, 0.9907], ["C", "2i", 0.3346, 0.7373, 0.1272], ["C", "2i", 0.3369, 0.3051, 0.8531], ["C", "2i", 0.3793, 0.1138, 0.8529], ["C", "2i", 0.3915, 0.3355, 0.0738], ["C", "2i", 0.4004, 0.7255, 0.9895], ["C", "2i", 0.4358, 0.7208, 0.5711], ["C", "2i", 0.477, 0.6631, 0.2068], ["H", "2i", -0.0002, 0.3923, 0.4107], ["H", "2i", 0.07, 0.8637, 0.11], ["H", "2i", 0.0552, 0.3862, 0.8143], ["H", "2i", 0.1469, 0.9182, 0.7248], ["H", "2i", 0.1386, 0.3298, 0.0428], ["H", "2i", 0.2047, 0.571, 0.3635], ["H", "2i", 0.1633, 0.5371, 0.7687], ["H", "2i", 0.1829, 0.5145, 0.988], ["H", "2i", 0.2784, 0.1244, 0.3435], ["H", "2i", 0.2471, 0.3492, 0.6747], ["H", "2i", 0.2503, 0.0901, 0.9042], ["H", "2i", 0.3179, 0.675, 0.6006], ["H", "2i", 0.413, 0.7164, 0.3039], ["H", "2i", 0.4231, 0.0666, 0.7544], ["H", "2i", 0.4637, 0.7543, 0.6564], ["H", "2i", 0.4345, 0.3789, 0.4826], ["H", "2i", 0.4945, 0.0388, 0.9002], ["H", "2i", 0.5122, 0.5244, 0.2143], ["O", "2i", 0.1045, 0.8286, 0.951], ["O", "2i", 0.3293, 0.3563, 0.1908], ["O", "2i", 0.3909, 0.8615, 0.4842], ["N", "2i", 0.1478, 0.8144, 0.1791], ["N", "2i", 0.2866, 0.7635, 0.9066]], "relaxed_in": "r²SCAN+rVV10", "starting_structure": "a measured one from the Crystallography Open Database"}, "values": {"filled_shells": {"C 2p": {"electrons_per_atom": 2.7, "centre_eV": -5.37, "lower_mark_eV": -9.1, "upper_mark_eV": -2.0}, "H 1s": {"electrons_per_atom": 0.6, "centre_eV": -5.57, "lower_mark_eV": -9.3, "upper_mark_eV": -3.2}, "O 2p": {"electrons_per_atom": 4.4, "centre_eV": -4.27, "lower_mark_eV": -8.0, "upper_mark_eV": -0.6}, "N 2p": {"electrons_per_atom": 3.1, "centre_eV": -5.89, "lower_mark_eV": -10.1, "upper_mark_eV": -0.9}}, "shares_within_0.3_eV_of_the_valence_band_top_percent": {"O 2p": 50, "N 2p": 28, "C 2p": 11, "H 1s": 1, "the rest": 10}, "shares_within_0.3_eV_of_the_conduction_band_bottom_percent": {"N 2p": 42, "C 2p": 30, "O 2p": 23, "H 1s": 2, "the rest": 3}, "shares_of_the_highest_filled_state_percent": {"O 2p": 50, "N 2p": 28, "C 2p": 12, "H 1s": 1, "the rest": 9}, "shares_of_the_lowest_empty_state_percent": {"N 2p": 44, "C 2p": 26, "O 2p": 25, "H 1s": 2, "the rest": 3}}, "ground_state": {"method": "r²SCAN+rVV10", "program": "our DFT code", "energy_above_hull_meV_per_atom": 232, "magnetic_order": "none"}, "notes_on_the_results": {"notes": ["What a shell has below the lowest energy that is counted, as in the 2s bands of N, O and F, is left out, so its count can be short. That limit may run through a band here, so the marks and centres of N 2p may depend on it.", "The remaining notes are on the crystal's structure and ground state.", "Its volume ends 8% smaller than in the measured structure from which it began. The calculation leaves out thermal and zero-point expansion.", "In our tests on crystals of molecules, so narrow a gap in r²SCAN+rVV10 was typically 25 to 40% narrower than HSE06's, which may itself be too narrow."]}, "run_times": {"this_property": ["Our DFT code, r²SCAN+rVV10 single point with density of states (76 atoms, 48 k-points, 336-point k-mesh for the density of states): 2.5 min on 16 vCPUs (AMD EPYC)."]}}